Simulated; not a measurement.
{"formula": "Sn2SbTe", "space_group": "I4_1/amd", "property": "Mössbauer parameters", "of": {"nucleus": "119Sn"}, "method": {"name": "r²SCAN+rVV10", "program": "dft", "known_error": "In our tests its isomer shifts missed 27 measured ones by 0.12 mm/s on average, and its splittings were typically a quarter off, and too large for tin(II)."}, "notes": ["The parameters are for atoms at rest. Velocities are for the γ ray of 23.87 keV. The splitting has the sign of eQVzz, for the excited level's tabulated quadrupole moment Q of −132 mb (Stone, IAEA, INDC(NDS)-0833, 2021).", "The isomer shift is against CaSnO₃ or SnO₂, from the density at the nucleus by a straight line that is fitted to the measured shifts of 27 sites. How well it ranks similar crystals hasn't been tested.", "Spin–orbit coupling is left out, which can move the gradients at and beside Sn, Sb and Te. In our tests it moved some heavy elements' by next to nothing, and Bi's in Bi₂Se₃ by over half."], "structure": {"origin_choice": 2, "cell": {"a": 6.163, "c": 12.541}, "sites": [["Sn", "8e", 0, 0.25, 0.1175], ["Sb", "4a", 0, 0.75, 0.125], ["Te", "4b", 0, 0.25, 0.375]], "relaxed_in": "r²SCAN+rVV10", "starting_structure": "a calculated one from the Alexandria database"}, "values": {"sites": {"Sn": {"isomer_shift_mm_per_s": 2.91, "quadrupole_splitting_mm_per_s": 0.73, "Vzz_1e21_V_per_m2": -8.03, "asymmetry": 0.77, "Vzz_axis": "at right angles to c (towards a neighbouring Sb)"}}}, "ground_state": {"method": "r²SCAN+rVV10", "program": "dft", "energy_above_hull_meV_per_atom": 24, "magnetic_order": "none"}, "notes_on_the_results": {"notes": ["By Löwdin's projections, Sn's valence shell holds 1.72 s and 2.18 p electrons, of which the p orbital along the axis of Vzz holds 0.78 electrons, and the two across it 0.70 each on average. These counts move charge from anions to cations, so they compare only between sites with like neighbours, and to about 0.03 electron. In our tests an imbalance of under 0.2 electron followed the gradient poorly. In a few test crystals an s electron was worth about +3.6 mm/s of shift, and a p electron −0.4."]}, "run_times": {"this_property": ["r²SCAN+rVV10 single point with electric field gradients, 2 runs (8 atoms): 10 s (864 k-points) and 16 s (2,025 k-points) on 16 vCPUs (AMD EPYC).", "r²SCAN+rVV10 single point (8 atoms, 392 k-points): 18 s on 4 vCPUs (AMD EPYC).", "Together these used 8.1 vCPU-minutes."]}}